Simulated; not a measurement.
{"property": "the formation energy and dipole of a step, from a vicinal face", "crystal": "fcc Pt", "terrace": "(100)", "step": "the step along [010]", "vicinal_face": "(401)", "PBEsol_sizes_ang": {"terraces' width": 7.83, "step's period": 3.92, "step's height": 1.96}, "series": ["The step along [010] on Pt(100), by the terraces' width", "The step along [010] between (100) terraces, on the (401) faces of fcc crystals, by the crystal"], "method": "Plane-wave PAW DFT in VASP 6.6.1, in r²SCAN+rVV10, PBEsol, RPBE and LDA, with the dataset Pt (made for PBE), a cutoff of 400 eV and 0.3 eV of first-order Methfessel–Paxton smearing, from which the energies are extrapolated to none. In rVV10, b is 11.95. PBEsol relaxed the atoms, keeping their symmetry, until no force passed 0.007 eV/Å, with rough real-space projectors and 24 k-points in the whole zone. Each method's energy is a single point on that structure, stretched to the method's own bulk lattice, on 119 k-points in PBEsol and as dense a mesh in the others. Each slab's energy includes a small correction for the truncation of its Ewald sum. The runs have no spin. There is no spin–orbit, zero-point or thermal term. No reconstruction was tried, though some real faces and edges have one.", "definitions": "A vicinal face is a regular staircase of terraces and steps, each one layer high. The step's energy is the face's energy less that of its terraces, for each period or length of step, so it includes the steps' interaction at this spacing. The terraces' part is read from a straight line through the energies of relaxed flat slabs of 4 to 13 layers, whose single points have 1600 k-points, at as many Pt atoms for the area projected on the terrace. That fit, and the mean that gives the terrace's work function, weight the thicker slabs more. The dipole is the fall in the work function from the flat terrace's, times the face's area for each period of step and the vacuum's permittivity, and is positive with its positive end outward. Each slab was cut from the bulk crystal with a centre of inversion, so that its two faces are alike, and no atom is held. Lengths are in Å, and atoms are listed from the outermost in. Neighbours are those within 3.32 Å as cut. An atom's move and the mean change in its distances to them are from the slab as cut. Its d centre is the mean energy of its filled d states, relative to the Fermi level.", "known_errors": "This method missed our check against 13 measured step energies, some of which are free energies at high temperature. r²SCAN+rVV10's median error was 17% (PBEsol 11%, LDA 14%, RPBE 41%), within our mark of 20%, but only 61% of clearly different pairs came in the right order, where we asked for 80%. Its eight values on Cu, Ag, Pt and Pb were all within 20%, and two on TiN(100) within 31%. On Nb(110) it was five times the measured value, whose surface probably held oxygen. Its dipoles were 28% under the measured one on Cu(111), and 76% under on Pt(111). In PBEsol tests, steps' energies on Cu(111), Cu(100), Ru(0001), Mo(110) and Ir(111) stayed within ±1.5% in slabs 16 to 24 Å thick. Al's were up to 17% higher at 18 Å than at 24 Å with a denser k-mesh and wider smearing, and their dipoles were up to 3.5 times as large, or of the other sign. From 24 to 36 Å, four of Al's then stayed within ±3%, though their dipoles still moved by 10 to 28%. One on Ir(110) varied by ±9% from 18 to 30 Å, one on Pb(100) by ±10% from 18 to 24 Å, and one on Pb(111) by ±13% from 18 to 36 Å. On wide terraces of Cu and Ag, a k-mesh 1.7 times as dense each way moved them by 1 to 3%. Relaxing in each method moved those on Cu, Ru, Mo and TiN(100) by at most 0.5%. None of 13 steps found a lower structure when shaken in a cell twice as long.", "step_energy_meV_per_period": {"r²SCAN+rVV10": 236, "PBEsol": 258, "RPBE": 142, "LDA": 284}, "step_energy_meV_per_ang": {"r²SCAN+rVV10": 59.9, "PBEsol": 65.9, "RPBE": 35.6, "LDA": 72.8}, "agreement": "The methods agree on its sign, and their range is 62% of their mean.", "changes_in_PBEsol's_energy_per_period_in_numerical_checks": {"a slab about 13 Å thick in place of 18": "+1 meV (0%)", "a k-mesh about 1.25 times as coarse each way": "-3 meV (1%)", "the two flat slabs of the nearest thicknesses in place of the line through all": "-6 meV (2%)"}, "trial_with_spin": "In r²SCAN+rVV10, on the relaxation's k-mesh and begun with 1 μB on each transition-metal atom, the thinner slab kept no moment over 0.05 μB.", "vicinal_face's_surface_energy_J_per_m2": {"r²SCAN+rVV10": 2.453, "PBEsol": 2.306, "RPBE": 1.628, "LDA": 2.484}, "vicinal_face's_work_function_eV": {"r²SCAN+rVV10": 5.59, "PBEsol": 5.58, "RPBE": 5.32, "LDA": 5.83}, "step_dipole_debye_per_period": {"r²SCAN+rVV10": 0.194, "PBEsol": 0.182, "RPBE": 0.163, "LDA": 0.18}, "change_in_PBEsol's_dipole_on_the_thinner_slab": "-0.008 debye (4%)", "in_PBEsol": {"missing_neighbours_per_period_beyond_the_terraces'": 2.0, "estimate_from_the_terrace's_energy_and_square_roots_of_neighbour_counts_meV_per_period": 599, "fall_in_the_step's_energy_by_relaxation_meV_per_period": 282, "slab": {"face": "(401)", "atoms": {"Pt": 37}, "thickness_in_the_terrace's_layers": 9.3, "cell_ang": [[3.916, 0.0, 0.0], [1.958, 8.074, 0.0], [0.0, 0.0, 29.1]], "upper_face's_atoms_that_lack_neighbours": ["Pt at 3.92 1.84 22.90; 6 neighbours; moved by +0.00 -0.06 -0.20; bonds -3.6%; d centre -2.49 eV", "Pt at 1.96 0.04 22.49; 8 neighbours; moved by +0.00 +0.04 -0.13; bonds -1.5%; d centre -2.69 eV", "Pt at 1.96 6.24 22.09; 8 neighbours; moved by +0.00 +0.06 -0.06; bonds -1.3%; d centre -2.70 eV", "Pt at 3.92 4.37 21.80; 9 neighbours; moved by +0.00 +0.09 +0.13; bonds +0.1%; d centre -2.64 eV", "Pt at 1.96 2.52 21.29; 11 neighbours; moved by +0.00 +0.15 +0.09; bonds -0.1%; d centre -3.17 eV"]}}, "terrace's_surface_energy_J_per_m2": {"r²SCAN+rVV10": 2.407, "PBEsol": 2.242, "RPBE": 1.607, "LDA": 2.411}, "terrace's_work_function_eV": {"r²SCAN+rVV10": 5.82, "PBEsol": 5.8, "RPBE": 5.51, "LDA": 6.05}, "bulk_lattices_ang": {"r²SCAN+rVV10": {"a": 3.935}, "PBEsol": {"a": 3.917}, "RPBE": {"a": 3.991}, "LDA": {"a": 3.902}}, "run_times": ["r²SCAN+rVV10 fit of a bulk lattice, in VASP (1 atoms): 153 s on 16 vCPUs (AMD EPYC).", "PBEsol fit of a bulk lattice, in VASP (1 atoms): 38 s on 16 vCPUs (AMD EPYC).", "RPBE fit of a bulk lattice, in VASP (1 atoms): 43 s on 16 vCPUs (AMD EPYC).", "LDA fit of a bulk lattice, in VASP (1 atoms): 37 s on 16 vCPUs (AMD EPYC).", "PBEsol relaxation of a slab, in VASP (37 atoms): 734 s on 32 vCPUs (AMD EPYC).", "r²SCAN+rVV10 single point of a slab, in VASP (37 atoms): 1,589 s on 32 vCPUs (AMD EPYC).", "PBEsol relaxation of a slab, in VASP, 11 runs (4 to 27 atoms): 46 to 669 s each on 16 vCPUs (AMD EPYC, Intel Xeon).", "r²SCAN+rVV10 single point of a slab, in VASP, 12 runs (4 to 27 atoms): 153 to 1,645 s each on 16 vCPUs (AMD EPYC).", "PBEsol single point of a slab, in VASP, 2 runs (37 atoms): 645 to 933 s each on 32 vCPUs (AMD EPYC, Intel Xeon).", "PBEsol single point of a slab, in VASP, 20 runs (4 to 27 atoms): 28 to 846 s each on 16 vCPUs (AMD EPYC, Intel Xeon).", "RPBE single point of a slab, in VASP (37 atoms): 683 s on 32 vCPUs (AMD EPYC).", "RPBE single point of a slab, in VASP, 10 runs (4 to 13 atoms): 48 to 697 s each on 16 vCPUs (AMD EPYC, Intel Xeon).", "LDA single point of a slab, in VASP, 2 runs (37 atoms): 553 to 726 s each on 32 vCPUs (AMD EPYC, Intel Xeon).", "LDA single point of a slab, in VASP, 18 runs (4 to 13 atoms): 49 to 669 s each on 16 vCPUs (AMD EPYC, Intel Xeon)."]}